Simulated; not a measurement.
{"formula": "MgMn4O4F6", "space_group": "P1", "property": "Bader charges", "method": {"name": "r²SCAN+U (U = 1.7 eV on Mn), with Bader's analysis of the density", "program": "our DFT code", "known_error": "In our tests on over 100 crystals, our DFT code's and VASP's mean charges of an element differed by 0.01 e in the median, and by about 0.3 e at most, in perchlorates, where our DFT code's match a calculation with all the electrons."}, "notes": ["Sites are numbered by element in the order of the structure's list, and are given only where an element's atoms differ by 0.05 e or more.", "A Bader charge is not an oxidation state: in a salt it's usually smaller, and in an alloy it also counts how the atoms share the space.", "Our own script averages the atoms' charges, and gives any maximum of the density on a bond between two like atoms of a non-metal or metalloid to those atoms.", "The remaining notes are on the crystal's structure and ground state.", "In our tests on five chlorides and bromides, the gap in r²SCAN with a U was up to 1.5 eV too narrow. We have tested no fluoride, whose gap may be several eV too narrow.", "r²SCAN+U can choose the wrong magnetic order, or give one to a crystal that really has none."], "caution": "The crystal's structure or ground state is in some doubt; see the notes after the results.", "structure": {"cell": {"a": 4.977, "b": 5.905, "c": 6.784, "alpha": 72.93, "beta": 89.76, "gamma": 65.77}, "sites": [["Mg", "1a", 0, 0, 0], ["Mn", "1a", 0.2578, 0.4744, 0.9819], ["Mn", "1a", 0.3041, 0.4803, 0.4841], ["Mn", "1a", 0.6622, 0.6992, 0.2426], ["Mn", "1a", 0.6842, 0.7319, 0.7242], ["O", "1a", 0.0923, 0.5078, 0.7215], ["O", "1a", 0.4051, 0.5473, 0.2059], ["O", "1a", 0.5215, 0.6772, 0.5013], ["O", "1a", 0.8516, 0.7154, 0.9873], ["F", "1a", 0.0512, 0.3588, 0.3924], ["F", "1a", 0.2827, 0.8577, 0.8132], ["F", "1a", 0.2929, 0.0941, 0.0959], ["F", "1a", 0.622, 0.1072, 0.6168], ["F", "1a", 0.6622, 0.3347, 0.9146], ["F", "1a", 0.8779, 0.8903, 0.2832]], "relaxed_in": "r²SCAN+U (U = 1.7 eV on Mn)", "starting_structure": "a calculated one from the Materials Project"}, "values": {"mean_charges_e": {"Mg": 1.79, "Mn": 1.92, "O": -1.18, "F": -0.8}, "charges_of_unlike_sites_e": {"O1": -1.14, "O2": -1.19, "O3": -1.13, "O4": -1.24, "F1": -0.73, "F2": -0.81, "F3": -0.84, "F4": -0.78, "F5": -0.82, "F6": -0.79}, "mean_basin_volumes_Å3": {"Mg": 4.8, "Mn": 8.0, "O": 12.8, "F": 14.0}}, "ground_state": {"method": "r²SCAN+U", "program": "our DFT code", "energy_above_hull_meV_per_atom": 75, "magnetic_order": "ferrimagnetic"}, "notes_on_the_results": {"notes": ["The remaining notes are on the crystal's structure and ground state.", "Learned potentials relaxed some other structures of this formula and put them higher, and DFT didn't calculate them, so one may still be lower.", "Its opposed Mn moments are equal, as in an antiferromagnet, and it counts as ferrimagnetic only because no symmetry relates their sites."]}, "run_times": {"this_property": ["Our DFT code, r²SCAN+U single point with Bader charges (15 atoms, 280 k-points, spin-polarised): 71 s on 16 vCPUs (AMD EPYC)."]}}